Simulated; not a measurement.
{"formula": "Na2SO4", "space_group": "Fddd", "property": "an insulator's onset of absorption, refractive index and limiting solar efficiency", "method": {"name": "an absorption spectrum, starting from the crystal as relaxed in r²SCAN", "program": "dft", "settings": {"gap": "G0W0", "wavelength": 589, "thickness": 500}, "run_in": "r²SCAN", "by_quantity": ["optical gap: r²SCAN with independent particles and G₀W₀'s gap, where absorption reaches 1 per μm", "band gap: G₀W₀ from r²SCAN", "birefringence: r²SCAN with independent particles and G₀W₀'s gap, at 589 nm; in size", "birefringence: r²SCAN with independent particles and G₀W₀'s gap, at long wavelengths; in size", "electronic permittivity: r²SCAN with independent particles and G₀W₀'s gap; a mean over directions", "refractive index: r²SCAN with independent particles and G₀W₀'s gap, at 589 nm; a mean over directions", "refractive index: r²SCAN with independent particles and G₀W₀'s gap, at long wavelengths; a mean over directions"], "in_general": "Direct transitions are summed as independent particles, usually on r²SCAN's bands, and all are moved by one shift, to the chosen method's least direct gap. Excitons, local fields, phonons and spin–orbit coupling are left out. Abbe numbers are typically a quarter too high, and absorption near the edge is often only half the measured. The DFT code gives the shifted dielectric function and the gap's transitions, from few k-points, since it interpolates by k·p theory. Our own scripts work out the absorption, indices, Kane energy and a film's limiting efficiency under NREL's ASTM G173 spectrum.", "caveats": ["A shift to G₀W₀'s gap, with no excitons to draw the absorption back down, tends to make the index and its dispersion too low, most where the gap is wide."]}, "notes": ["A shift to G₀W₀'s gap, with no excitons to draw the absorption back down, tends to make the index and its dispersion too low, most where the gap is wide. Our tests of the index and the Abbe number were with HSE06's gap."], "values": {"photon_energy_at_which_absorption_reaches_1_per_μm_in_eV": "10.37 (1.16 eV above the gap)", "height_of_the_onset_of_absorption_above_the_band_gap_in_eV": 1.16, "Kane_energy_of_the_transition_across_the_least_direct_gap_in_eV": 0.0, "spread_of_the_onset_of_absorption_between_polarisations_in_eV": 0.46, "absorption_coefficient_at_589_nm_in_per_μm": 0, "limiting_solar_efficiency_of_a_film_500_nm_thick_in_%": 0, "refractive_index_at_589_nm": 1.47, "refractive_index_at_589_nm_if_that_lies_below_the_direct_gap": 1.47, "long-wave_refractive_index_by_independent_particles": 1.46, "electronic_permittivity_by_independent_particles": 2.14, "birefringence_at_589_nm": 0.011, "birefringence_at_589_nm_if_that_lies_below_the_direct_gap": 0.011, "long-wave_birefringence_by_independent_particles": 0.01, "Abbe_number": 117.0, "band_gap_by_G₀W₀_to_which_the_spectrum_is_moved_in_eV": 9.2}, "structure": {"origin_choice": 2, "cell": {"a": 5.856, "b": 9.732, "c": 12.267}, "sites": [["Na", "16f", 0.125, 0.44, 0.125], ["S", "8a", 0.125, 0.125, 0.125], ["O", "32h", 0.0213, 0.285, 0.4433]], "relaxed_in": "r²SCAN", "starting_structure": "a measured one from the Crystallography Open Database"}, "notes_on_the_results": {"notes": ["Optical spectrum by independent particles, in the DFT code with r²SCAN, without excitons, local fields, phonons or spin–orbit coupling. Every transition is moved up by 3.27 eV, which makes the least direct gap the same as in G₀W₀ from r²SCAN, 9.24 eV. The band gap in G₀W₀ from r²SCAN is 9.20 eV, and without phonons nothing is absorbed between the two.", "The transition across r²SCAN's least direct gap, at Γ, is forbidden or nearly so: its Kane energy 2|p|²/m is under 0.01 eV. The first one at that point whose mean Kane energy is 1 eV or more lies 1.82 eV higher.", "Averaged over polarisations, absorption reaches 1 per μm (10⁴ cm⁻¹) at 10.37 eV, which is 1.16 eV above the band gap of 9.20 eV, and 10 per μm at 11.21 eV. At 589 nm (2.10 eV) there is none. Direct absorption that is under 1 per μm, but can still matter in a thick piece, begins at the least direct gap of 9.24 eV.", "Some polarisation reaches 1 per μm at 10.16 eV, and at 10.63 eV all of them do, a spread of 0.46 eV. By axis, it is first reached at 10.16 eV along a, 10.29 eV along b and 10.63 eV along c.", "Up to 16 eV, the mean ε₂ has a peak of 3.4 at 13.8 eV.", "With the ions held, the mean permittivity is 2.14 in the static limit, for a long-wave index of 1.46 and a birefringence of 0.010. At 589 nm the mean refractive index is 1.47 (1.47 along a, 1.47 along b and 1.46 along c), with a birefringence of 0.011. The mean index rises by 0.0040 from 656 to 486 nm, for an Abbe number of 117.0.", "So wide a gap takes little sunlight: a film 500 nm thick would have a limiting efficiency of 0.0%."]}, "run_times": {"this_calculation": ["G₀W₀@r²SCAN quasiparticle energies with their ground state, 5 runs (14 atoms): from 10 s (3 k-points, 445 bands, 100 eV screening cutoff) to 3.2 min (3 k-points, 1,712 bands, 260 eV screening cutoff) on 4 vCPUs (AMD EPYC), summing to 6.9 min.", "G₀W₀@r²SCAN quasiparticle energies with their ground state (14 atoms, 45 k-points, 445 bands, 100 eV screening cutoff): 3.8 min on 16 vCPUs (Intel Xeon).", "r²SCAN single point with band energies (14 atoms, 63 k-points, bands at 14 k-points): 3 s on 4 vCPUs (AMD EPYC).", "r²SCAN single point with independent-particle optics, 2 runs (14 atoms, 5×5×5 k-mesh): 6 s (1 k-point for the optics, 28 empty bands) and 46 s (42 empty bands) on 4 vCPUs (AMD EPYC).", "Together these used 92 vCPU-minutes."]}}